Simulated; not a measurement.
{"formula": "La2AgSb4", "space_group": "P-4m2", "property": "optical response and colour of a metal", "method": {"name": "r²SCAN+rVV10", "program": "dft", "known_error": "In our tests on 21 metals, its reflectance near 633 nm missed the measured one by 4 percentage points in the median, but by 19 to 28 in copper, TiN and AuAl₂, and in an earlier test by 38 in VN."}, "notes": ["The spectrum is that of independent particles, without local fields or spin–orbit coupling. The free electrons' damping isn't calculated, but taken as 0.1 eV. The transitions between bands are smeared by 0.1 eV, and their lifetimes, which would smooth peaks and dips, are left out.", "A reflectance is a flat surface's at normal incidence, and the colour is that of its mirror reflection in daylight. They and ε are means over polarisations. The film is free-standing and has that mean ε, and the sunlight is AM1.5G. The sphere is far smaller than the wavelength, and a value for a range is a mean over photon energy. The dip is the lowest clear local minimum from 390 to 750 nm, and its place is only rough.", "r²SCAN+rVV10 misplaces the f levels of La, so the transitions from or to them are unreliable.", "The lowest plasmon is taken as the first energy at which ε₁ rises through zero with an ε₂ under 2, or under 5 if that zero is sharp. The strongest peak of energy loss can lie far higher. Over 8 eV ε₁ often grazes zero, so the plasmon can be many eV wide, and another zero could have counted. Its energy hasn't been tested against measurement."], "structure": {"cell": {"a": 4.483, "c": 10.064}, "sites": [["La", "2g", 0, 0.5, 0.2437], ["Ag", "1a", 0, 0, 0], ["Sb", "1c", 0.5, 0.5, 0.5], ["Sb", "1d", 0, 0, 0.5], ["Sb", "2g", 0, 0.5, 0.8484]], "relaxed_in": "r²SCAN+rVV10", "starting_structure": "a calculated one from the Alexandria database"}, "values": {"unscreened_plasma_energy_of_free_electrons_eV": 4.56, "least_unscreened_plasma_energy_over_polarisations_eV": 1.82, "polarisation_of_plasmon_and_onset": "across c", "lowest_plasmon_eV": 13.75, "interband_onset_eV": null, "reflectance_percent": {"450 nm": 40, "550 nm": 36, "633 nm": 40, "650 nm": 42}, "permittivity_at_633_nm": {"ε1": 1.6, "ε2": 8.4}, "dip_in_reflectance": {"wavelength_nm": 570, "reflectance_percent": 35}, "interband_ε2": {"0.5 eV": 25, "0.75 eV": 26, "1 eV": 24, "1.25 eV": 12, "1.5 eV": 10, "2 eV": 8.0, "3 eV": 13, "5 eV": 8.0}, "colour_CIELAB": {"L*": 67, "a*": 3, "b*": -4, "C*": 5}, "sunlight_absorbed_by_an_opaque_piece_percent": 45, "daylight_through_a_10_nm_film_percent": 42, "width_of_hyperbolic_range_eV": 0.13, "absorption_of_a_small_sphere_in_water_um2_per_um3": {"400 to 700 nm": 18, "700 to 1350 nm": 8.0}, "mean_interband_ε2_from_800_to_2500_nm": 20}, "ground_state": {"method": "r²SCAN+rVV10", "program": "dft", "energy_above_hull_meV_per_atom": 71, "magnetic_order": "none"}, "notes_on_the_results": {"notes": ["The free electrons' plasma energy is 4.56 eV (5.4 across c and 1.8 along c). The plasmon is given for light polarised across c, where the crystal conducts best. That polarisation's ε₁ first rises through zero at 2.05 eV, but with an ε₂ of 7.3 that is too damped to count as a plasmon. The lowest zero that is sharp, or has little loss, is the plasmon at 13.75 eV.", "Up to 8 eV, the mean ε₂ of the transitions between bands has a local peak of 13 at 3.1 eV. For light polarised across c, the ε₂ of the transitions between bands is already over 1 at 0.3 eV, the lowest energy that is looked at, so no onset is given. A clear window, in which it stays under 1 just above the plasmon, is looked for only where the plasmon lies under 5 eV.", "At 633 nm, by axis, ε is −1.2 + 7.4i across c and 7.1 + 10i along c. Depending on the polarisation, it reflects 41% across c and 37% along c, a contrast of 4 points.", "Between 0.5 and 5 eV, a small sphere of it in water absorbs with its most prominent peak at 1.84 eV, where its cross-section for each volume is 22 μm² per μm³ and ε is −3.1 + 7.1i for the polarisation that absorbs most. By 5 eV that cross-section has risen further, to 66. The sphere's plasmon needs ε₁ near −3.5 and a small ε₂.", "From 0.59 eV to 0.72 eV the crystal is hyperbolic: ε₁ is negative for one polarisation and positive for another, and in both larger in size than ε₂. The loss matters least at 0.66 eV, where ε is −68 + 37i across c and 22 + 21i along c. Its lower end is set by the positive ε₁, and just beyond it ε is 18 + 19i along c. Its upper end is set by the positive ε₁, and just beyond it ε is 24 + 24i along c."]}, "run_times": {"this_property": ["r²SCAN+rVV10 single point with independent-particle optics (7 atoms, 294 k-points, 147-point k-mesh for the optics, 132 bands, k·p interpolation between the k-points): 94 s on 4 vCPUs (AMD EPYC)."]}}